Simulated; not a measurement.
{"material": "I4/mcm Co₂B(101) on Pm-3m NdCd(110)", "family": "joints between two conductors", "design": {"substrate": "NdCd", "film": "Co2B", "fit": 1}, "method": "One abrupt interface between two stoichiometric slabs in vacuum, at 0 K, with the film strained to the substrate. Indices are on the axes of each space group's standard setting. Each crystal was relaxed beforehand in r²SCAN+rVV10 in VASP. The learned potential PET-MAD ranked its faces and endings, and with D3 chose the arrangement, and but for magnetic metals and some other magnets set the film's thinning and inner displacements and each slab's far face, which DFT holds as they are. r²SCAN+rVV10 in our DFT code (PAW, 480 eV, dipole correction) relaxed up to 6 Å on each side of the interface, and the same atoms of each slab alone, for up to three pairs of endings. The values are those of the pair with the highest work of separation less the cost of its two cuts, which is the potential's less what the bare slabs gain in DFT.", "check_against_measurements": {"summary": "The works were compared with published values for 30 pairs. The 6 pairs of solid elements, whose values rest on estimated surface energies, were 0.27 J/m² off (root mean square), but the 24 of a metal on a carbide, nitride or boride, mostly measured as liquid drops and then raised by 28% (the median by which the solid metals' calculated surface energies exceed their liquids' measured surface tensions), were 1.3 J/m² too high on average, and their differences hardly beat predicting none (1.15 against 1.26 J/m²). The work functions of 41 faces, nearly all of elements, were 0.31 eV off, and 0.11 eV too low on average. Works between other compounds, and the distance, are unchecked. About a fifth of the library was added after this comparison: most of its magnets, ordered alloys and semimetals, every crystal of over 24 atoms, and those with Pr, Nd or a noble gas.", "properties": {"work of separation": {"bar": "missed, with an error in a change of 1.18 J/m², against a bar of 0.45 and 1.44 for predicting no change", "least_change_taken_as_resolved": "1.45 J/m²"}, "contact potential": {"bar": "missed, with an error in a change of 0.41 eV, against a bar of 0.30 and 0.82 for predicting no change", "least_change_taken_as_resolved": "0.45 eV"}}}, "warnings": ["The 4f electrons of Nd are held in the core, as for a trivalent atom, by pslibrary's PAW files with an added f projector that was set by agreement with VASP.", "Nothing tests how far the two crystals would react in time, or whether this interface could be grown. Other faces, endings or oxygen contents can give very different values."], "substrate": {"formula": "NdCd", "space_group": "Pm-3m", "lattice_lengths_A": [3.823, 3.823, 3.823], "face": "(110)", "cells_in_the_ending": 1, "outer_planes_before_relaxing": "NdCd, NdCd at 2.7 Å", "on_the_relaxed_bare_face": "each element's outermost atom lies at a depth of 0.0 Å for Nd and 0.0 Å for Cd", "bare_work_function_eV": 3.51}, "film": {"formula": "Co2B", "space_group": "I4/mcm", "lattice_lengths_A": [4.914, 4.914, 4.244], "face": "(101)", "cells_in_the_ending": 1, "outer_planes_before_relaxing": "CoB, Co at 0.5 Å, CoB at 1.7 Å, Co at 2.1 Å", "on_the_relaxed_bare_face": "each element's outermost atom lies at a depth of 0.0 Å for Co and 0.3 Å for B", "note": "The lattice lengths are the unstrained crystal's, and the bare levels the strained film's.", "bare_work_function_eV": 4.63}, "fit": "4 cells of Co₂B(101) on 3 of NdCd(110), with [10-1] along [1-11], in 62.0 Å² and 114 atoms; the film is strained by +2.0% and −4.7% in the plane and +1.5% along its normal", "values": {"work_of_separation_J_per_m2": 3.15, "shortest_distance_across_A": 2.44, "contact_potential_eV": 1.12}, "standard_errors": {}, "definitions": {"work_of_separation_J_per_m2": "The energy to part the interface into two relaxed slabs, with the film still strained.", "shortest_distance_across_A": "The shortest distance between an atom of the substrate and one of the film.", "contact_potential_eV": "The film's work function less the substrate's, on the bare faces that join."}, "search": ["the learned potential PET-MAD, with D3's dispersion, relaxed 32 placings, and has a work of separation of 3.34 J/m² for this one", "NdCd ends, before relaxing and in one cell of its face, in NdCd, NdCd at 2.7 Å", "Co₂B ends, before relaxing and in one cell of its face, in CoB, Co at 0.5 Å, CoB at 1.7 Å, Co at 2.1 Å", "the potential has no spin, and was given La in place of Nd and Ni in place of Co", "in the search, ferromagnetic Co₂B kept its bulk's structure throughout"], "other_endings": [], "bonding": "shortest distance across 2.44 Å (B–Cd, the film's atom first); contacts within 1.17 times their covalent radii and 0.7 Å of both atoms' shortest: B–Cd 1.6 per nm² at 2.44 Å, Co–Cd 8.1 per nm² at 2.60–3.02 Å, Co–Nd 16.1 per nm² at 2.66–3.27 Å, B–Nd 8.1 per nm² at 2.74–3.25 Å", "structure": {"cell_A": [[3.823, 5.406, 0.0], [-7.645, 5.406, 0.0], [0.0, 0.0, 38.4]], "symbols": "Nd Cd Nd Cd Nd Cd Nd Cd Nd Cd Nd Cd Nd Cd Nd Cd Nd Cd Nd Cd Nd Cd Nd Cd Nd Cd Nd Cd Nd Cd Co B Co Co B Co Co B Co Co B Co Co B Co Co B Co Co B Co Co B Co Co B Co Co B Co Co B Co Co B Co Co B Co Co B Co Co B Co Co B Co Co B Co Co B Co Co B Co Co B Co Co B Co Co B Co Co B Co Co B Co Co B Co Co B Co Co B Co Co B Co", "substrate_atoms": 30, "positions_from_the_learned_potential_A": [[-3.83, 5.4, 7.31], [-1.91, 8.11, 7.61], [-3.83, 8.11, 10.31], [-1.91, 5.41, 10.0], [-3.82, 5.41, 13.02], [-1.91, 8.11, 13.02], [-3.73, 8.13, 15.76], [-1.93, 5.36, 16.04], [-3.86, 5.37, 18.96], [-1.91, 8.1, 18.63], [3.82, 5.4, 7.31], [-5.73, 8.11, 7.61], [-0.01, 2.7, 10.31], [-5.73, 5.41, 10.0], [0.0, 0.0, 13.02], [-5.73, 8.11, 13.02], [-0.08, 2.67, 15.68], [-5.69, 5.51, 15.95], [3.7, 5.36, 18.79], [1.82, 2.63, 18.26], [-0.0, 5.4, 7.31], [-1.91, 2.7, 7.61], [-0.01, 8.11, 10.31], [1.92, 5.41, 10.0], [0.0, 5.41, 13.02], [-1.91, 2.7, 13.02], [-0.07, 8.11, 15.78], [1.84, 5.34, 15.88], [0.09, 5.51, 18.9], [-1.84, 2.82, 18.43], [-2.9, 4.08, 31.09], [-4.94, 3.88, 30.83], [-4.45, 5.94, 30.56], [-6.25, 4.72, 29.46], [-1.93, 8.13, 29.2], [-3.98, 3.87, 28.93], [-4.53, 5.83, 27.83], [-2.75, 6.97, 27.57], [-2.26, 9.03, 27.3], [-4.06, 3.76, 26.2], [-3.57, 5.82, 25.94], [-5.61, 5.62, 25.67], [-2.34, 8.92, 24.57], [-4.38, 4.66, 24.31], [-3.89, 6.72, 24.04], [-5.69, 5.5, 22.94], [-1.38, 8.92, 22.68], [-3.42, 4.66, 22.41], [-3.97, 6.61, 21.31], [-2.19, 7.76, 21.05], [-5.53, 4.41, 20.78], [0.93, 1.38, 31.09], [-1.12, 1.17, 30.83], [-0.63, 3.23, 30.56], [-2.42, 2.01, 29.46], [1.89, 5.43, 29.2], [-0.16, 1.17, 28.93], [-0.71, 3.12, 27.83], [1.07, 4.27, 27.57], [1.56, 6.33, 27.3], [-0.24, 1.06, 26.2], [0.26, 3.12, 25.94], [-1.79, 2.91, 25.67], [1.48, 6.22, 24.57], [-0.56, 1.96, 24.31], [-0.07, 4.02, 24.04], [-1.87, 2.8, 22.94], [2.44, 6.21, 22.68], [0.4, 1.96, 22.41], [-0.15, 3.91, 21.31], [1.63, 5.06, 21.05], [-1.7, 1.71, 20.78], [-2.9, 8.13, 31.09], [-4.94, 7.93, 30.83], [3.2, 4.59, 30.56], [1.4, 3.37, 29.46], [-5.76, 6.78, 29.2], [-3.98, 7.93, 28.93], [3.12, 4.47, 27.83], [-6.57, 5.62, 27.57], [1.56, 2.28, 27.3], [-4.06, 7.81, 26.2], [-3.57, 9.87, 25.94], [2.03, 4.26, 25.67], [1.48, 2.16, 24.57], [-4.38, 8.72, 24.31], [3.75, 5.37, 24.04], [1.95, 4.15, 22.94], [-5.2, 7.56, 22.68], [-3.42, 8.71, 22.41], [3.67, 5.26, 21.31], [-6.02, 6.41, 21.05], [2.12, 3.06, 20.78], [0.93, 5.43, 31.09], [-1.12, 5.23, 30.83], [-0.63, 7.29, 30.56], [-2.42, 6.07, 29.46], [-1.93, 4.07, 29.2], [-0.16, 5.22, 28.93], [-0.71, 7.18, 27.83], [-2.75, 2.92, 27.57], [-2.26, 4.98, 27.3], [-0.24, 5.11, 26.2], [0.26, 7.17, 25.94], [-1.79, 6.97, 25.67], [-2.34, 4.87, 24.57], [-0.56, 6.02, 24.31], [-0.07, 8.08, 24.04], [-1.87, 6.86, 22.94], [-1.38, 4.86, 22.68], [0.4, 6.01, 22.41], [-0.15, 7.96, 21.31], [-2.19, 3.71, 21.05], [-1.7, 5.77, 20.78]], "relaxed_positions_A": [[-3.83, 5.4, 7.31], [-1.91, 8.11, 7.61], [-3.83, 8.11, 10.31], [-1.91, 5.41, 10.0], [-3.82, 5.41, 13.02], [-1.91, 8.11, 13.02], [-3.74, 8.12, 15.78], [-1.88, 5.35, 15.95], [-3.84, 5.29, 18.82], [-1.93, 8.01, 18.69], [3.82, 5.4, 7.31], [-5.73, 8.11, 7.61], [-0.01, 2.7, 10.31], [-5.73, 5.41, 10.0], [0.0, 0.0, 13.02], [-5.73, 8.11, 13.02], [-0.06, 2.63, 15.67], [-5.68, 5.5, 15.85], [3.79, 5.31, 18.72], [1.82, 2.63, 18.21], [-0.0, 5.4, 7.31], [-1.91, 2.7, 7.61], [-0.01, 8.11, 10.31], [1.92, 5.41, 10.0], [0.0, 5.41, 13.02], [-1.91, 2.7, 13.02], [-0.02, 8.11, 15.78], [1.85, 5.3, 15.81], [0.22, 5.57, 18.8], [-1.71, 2.86, 18.41], [-2.92, 4.09, 31.03], [-4.97, 3.88, 30.77], [-4.48, 5.94, 30.5], [-6.27, 4.72, 29.4], [-1.96, 8.13, 29.14], [-4.0, 3.88, 28.87], [-4.55, 5.83, 27.77], [-2.78, 6.98, 27.51], [-2.29, 9.04, 27.24], [-4.08, 3.77, 26.14], [-3.59, 5.83, 25.88], [-5.64, 5.62, 25.61], [-2.34, 8.94, 24.51], [-4.39, 4.68, 24.26], [-3.92, 6.72, 24.01], [-5.71, 5.51, 22.92], [-1.4, 8.84, 22.55], [-3.48, 4.63, 22.3], [-3.99, 6.64, 21.3], [-2.19, 7.78, 21.1], [-5.58, 4.41, 20.81], [0.9, 1.38, 31.03], [-1.14, 1.18, 30.77], [-0.65, 3.24, 30.5], [-2.45, 2.02, 29.4], [1.86, 5.43, 29.14], [-0.18, 1.17, 28.87], [-0.73, 3.13, 27.77], [1.05, 4.28, 27.51], [1.54, 6.34, 27.24], [-0.26, 1.06, 26.14], [0.23, 3.12, 25.88], [-1.81, 2.92, 25.61], [1.46, 6.24, 24.49], [-0.59, 1.98, 24.24], [-0.12, 4.02, 23.98], [-1.91, 2.83, 22.86], [2.4, 6.22, 22.61], [0.39, 1.96, 22.36], [-0.1, 3.91, 21.19], [1.73, 5.1, 21.03], [-1.63, 1.71, 20.76], [-2.92, 8.14, 31.03], [-4.97, 7.94, 30.77], [3.17, 4.59, 30.5], [1.37, 3.37, 29.4], [-5.78, 6.78, 29.14], [-4.0, 7.93, 28.87], [3.09, 4.48, 27.77], [-6.6, 5.63, 27.51], [1.54, 2.28, 27.24], [-4.08, 7.82, 26.14], [-3.59, 9.88, 25.88], [2.01, 4.27, 25.61], [1.46, 2.18, 24.52], [-4.4, 8.72, 24.27], [3.72, 5.37, 24.02], [1.93, 4.17, 22.9], [-5.24, 7.57, 22.66], [-3.46, 8.7, 22.39], [3.72, 5.27, 21.38], [-6.02, 6.39, 20.97], [2.11, 3.04, 20.77], [0.9, 5.44, 31.03], [-1.14, 5.23, 30.77], [-0.65, 7.29, 30.5], [-2.45, 6.08, 29.4], [-1.96, 4.08, 29.14], [-0.18, 5.23, 28.87], [-0.73, 7.18, 27.77], [-2.78, 2.93, 27.51], [-2.29, 4.98, 27.24], [-0.26, 5.12, 26.14], [0.23, 7.18, 25.88], [-1.81, 6.97, 25.61], [-2.35, 4.88, 24.48], [-0.56, 6.04, 24.26], [-0.1, 8.08, 23.99], [-1.89, 6.85, 22.92], [-1.42, 4.83, 22.51], [0.35, 6.01, 22.31], [-0.09, 7.95, 21.01], [-2.16, 3.77, 20.95], [-1.74, 5.82, 20.76]], "largest_force_eV_per_A": 0.051}, "run_times": ["structure search with the learned potential PET-MAD and D3 (114 atoms): 132 s on 16 vCPUs (Intel Xeon).", "r²SCAN+rVV10 relaxation of a slab in our DFT code, 3 runs (30 to 114 atoms): 81 to 2,870 s each on 16 vCPUs (AMD EPYC).", "r²SCAN+rVV10 single point of a slab in our DFT code (114 atoms): 4,206 s on 60 vCPUs (Intel Xeon).", "r²SCAN+rVV10 single point of a slab in our DFT code, 2 runs (30 to 84 atoms): 42 to 288 s each on 16 vCPUs (AMD EPYC)."]}